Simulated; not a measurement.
{"formula": "Ag3FeV2O8", "space_group": "C2/c", "property": "effective masses", "method": {"name": "r²SCAN+U without spin–orbit coupling or phonons, as the bare bands' conductivity masses, averaged over each edge's carriers at 300 K", "program": "The DFT code and BoltzTraP2 26.3.1"}, "notes": ["A carrier's mass is the harmonic mean over directions.", "The distance to the next band is the least at one k-point, among the states within 0.1 eV of the edge.", "The masses are averaged over magnetic domains.", "The moments are held in their order, which a real crystal may have lost at 300 K. Another order, even of nearly the same energy, can halve or double a heavy mass.", "Values are capped at 50 mₑ. A heavier mass is only rough, and the interpolation's noise can make it far too light.", "These masses can depend strongly on the U, and with the same U two codes differed by a quarter in one of our tests. Real carriers in such a crystal may hop as small polarons, which are left out.", "The remaining notes are on the crystal's structure and ground state.", "In our tests on oxides, the gap in r²SCAN with a U missed measured ones by 0.5 eV on average, and was about as often too wide as too narrow.", "r²SCAN+U can choose the wrong magnetic order, or give one to a crystal that really has none."], "caution": "Some of these results are doubtful; see the notes after them.", "values": {"electron_mass_mₑ": 5.2, "electron_masses_by_direction_mₑ": {"along a": 2.3, "along b": 7.3, "normal to the ab plane": "over 50"}, "electron_density_of_states_mass_mₑ": 5.5, "effective_density_of_conduction_states_at_300_K_per_cm3": 3.2e+20, "distance_to_the_next_conduction_band_of_its_spin_eV": 0.01, "hole_mass_mₑ": 4.5, "hole_masses_by_direction_mₑ": {"at 10° from c": 3.0, "along b": 3.8, "at 10° from the normal to the bc plane": 15}, "hole_density_of_states_mass_mₑ": 7.2, "effective_density_of_valence_states_at_300_K_per_cm3": 4.9e+20, "distance_to_the_next_valence_band_of_its_spin_eV": 0.0}, "structure": {"cell": {"a": 9.834, "b": 5.068, "c": 14.479, "beta": 95.15}, "sites": [["Ag", "4e", 0, 0.0375, 0.25], ["Ag", "8f", 0.1575, 0.444, 0.6484], ["Fe", "4a", 0, 0, 0], ["V", "8f", 0.1674, 0.4645, 0.8972], ["O", "8f", 0.0562, 0.1914, 0.8851], ["O", "8f", 0.1094, 0.3227, 0.4751], ["O", "8f", 0.1658, 0.1398, 0.0734], ["O", "8f", 0.1647, 0.3708, 0.2952]], "relaxed_in": "r²SCAN+U (U = 2.5 eV on Fe and 1 eV on V)", "starting_structure": "a measured one from the Crystallography Open Database"}, "ground_state": {"method": "r²SCAN+U", "program": "dft", "energy_above_hull_meV_per_atom": 0, "magnetic_order": "antiferromagnetic"}, "notes_on_the_results": {"notes": ["Electrons: 2.29 mₑ along a, 7.35 along b and 240 normal to the ab plane, with a harmonic mean of 5.20. Their density-of-states mass, with all bands and valleys, is 5.50 mₑ. At the edge's own wavevector, the next band of its spin lies 0.07 eV higher. Among the states within 0.1 eV of the edge, that vertical distance falls to about 0.01 eV.", "The magnetic cell is twice as large as the crystal's primitive cell. That folds the bands, so the next band can be the same one, brought from another wavevector."], "on_the_method": {"known_error": "We have no test on magnets or on bands as narrow as its electrons' and holes', whose masses depend strongly on the functional and the U, and whose real carriers often hop as small polarons."}}, "run_times": {"this_property": ["r²SCAN+U single point with band energies, 12 runs (56 atoms, 60 k-points, spin-polarised): from 93 s (bands at 1 k-point) to 7.5 min (bands at 104 k-points) on 16 vCPUs, summing to 48 min.", "BoltzTraP2, band interpolation and Boltzmann transport (56 atoms, 36 bands, 568 irreducible k-points): 9 s on 4 vCPUs (Intel Xeon).", "Together these used 13 vCPU-hours."]}}